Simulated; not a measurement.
{"formula": "In2(CN2)3", "space_group": "R-3c", "property": "point defect", "of": {"defect": "Zn on In's site"}, "method": {"name": "r²SCAN supercell at one k-point, searched from several starting structures in PBEsol, corrected for its size, and set against HSE06's band edges", "program": "VASP 6.6.1, with our DFT code for the band edges and the permittivity, and pydefect 0.10.1 for the correction", "known_error": "Twenty-four acceptors' levels were 0.26 eV from measured ones on average, and mostly too deep, and localised holes were up to 0.8 eV too deep; formation energies were 0.5 eV off for Schottky and Frenkel pairs, nearly all in halides, and a like calculation of neutral oxygen vacancies was 0.8 eV off."}, "notes": ["Charges from +1 to −1 were calculated, in a supercell of 66 atoms whose images lie 10.3 Å apart. There, at one mean-value k-point, away from Γ, VASP relaxed seven defect structures with PBEsol, and then, with r²SCAN, the best at each charge that the defect held. A relaxation stops, often at its first step in the second functional, once it is predicted to gain under 4 meV more in the first or 8 meV in the second, and that gain is counted. One that runs out of steps may have up to 50 meV left. The size correction (after Kumagai and Oba) uses a static permittivity of 6.3 to 14.2 by axis.", "The remaining notes are on the crystal's structure and ground state.", "The gap in r²SCAN is typically 20 to 30% too narrow, by our tests."], "caution": "Some of these results are doubtful; see the notes after them.", "values": {"host_band_gap_eV": 3.37, "stable_charges": [0, -1], "further_charges_may_be_stable": true, "transition_levels": [{"charges": "0/-1", "above_valence_band_eV": 0.91, "below_conduction_band_eV": 2.46, "kind": "hole localised at the defect"}], "formation_energy_with_fermi_level_at_valence_band_top_eV": {"0": 2.22, "-1": 3.12}, "formation_energy_with_fermi_level_in_mid_gap_eV": 1.44, "growth_for_these_energies": {"chemical_potentials_from_elements_at_0_K_eV": {"Zn": -0.56, "In": -0.18}, "in_equilibrium_with": ["elemental C", "solid InN from the Materials Project", "solid ZnCN₂ from the Materials Project"]}, "unpaired_electrons": {"0": 1, "-1": 0}}, "structure": {"cell": {"a": 6.094, "c": 28.914}, "sites": [["In", "12c", 0, 0, 0.1638], ["C", "18e", 0.303, 0, 0.25], ["N", "36f", 0.0047, 0.3987, 0.9574]], "relaxed_in": "r²SCAN", "starting_structure": "a calculated one from the Alexandria database"}, "ground_state": {"method": "r²SCAN", "program": "our DFT code", "energy_above_hull_meV_per_atom": 0, "magnetic_order": "none"}, "notes_on_the_results": {"notes": ["Aligned by the mean electrostatic potential, HSE06's valence-band top lies 0.48 eV below r²SCAN's, and its conduction-band bottom 0.25 eV above r²SCAN's, whose gap is 2.64 eV with the supercell's settings. Unless it is said below, a deep level stays put while those edges move, so its depth changes by that edge's shift.", "At the level (0/−1) the hole is localised on and around one N (one with 1 C, 1 In and 1 Zn neighbours). Its energy is taken from the orbital that it empties, in the distorted cell with that orbital filled, since r²SCAN would spread it out, and moves with the valence-band top from r²SCAN to HSE06. In our tests holes that spread this far over their neighbours came out 0.2 to 0.3 eV too deep in a cell of the usual size. It isn't known whether the defect can turn positive, since no starting structure put a second hole into the first one's distortion.", "At a charge of −1, it has 6 N at 2.14 to 2.26 Å, where In had 6 N at 2.21 to 2.27 Å. At a charge of 0 the defect has the localised hole. 31% of its orbital is on one N, with 28% on another N nearby. The first N's bond to C, of 1.22 Å, hardly changes, its bond to Zn, of 2.15 Å, lengthens by 0.12 Å, and its bond to In, of 2.24 Å, lengthens by 0.12 Å.", "By these energies the crystal can't form from N₂ at 1000 K and 1 bar (−1.03 eV for N), so the growth that needs the least of that gas is taken, whether or not it is the best.", "The following capture's numbers are only for information, and aren't settled, since the carrier is loosely trapped, and in GaN such a one's emission came out 0.8 eV too low. At a charge of 0 the defect can capture an electron from the conduction-band bottom, which frees 2.46 eV. The atoms then move, by 2.1 amu^½ Å in mass-weighted distance, and give 0.59 eV to phonons, so the emission peaks at 1.87 eV. Of that relaxation, 0.31 eV is the correction for the cell's size, mostly for the ions' polarisation beyond it. The motion and its forces are only those within the cell. By the forces that set off that motion, the phonons' mean energy is 60 meV, and so the Huang–Rhys factor is 9.8. That makes the band 0.44 eV wide at half its height in the cold, and 0.49 eV at 300 K. The two states' parabolas cross 1.5 eV up, which is the classical barrier to capture without light. Any error in HSE06's gap passes into these energies.", "By this method a hole also traps itself in the perfect crystal, by 0.27 eV, so no more than the rest of its depth binds it to the defect.", "These numbers aren't settled, and are only for information. With the Fermi level at the valence-band top, the formation energy came out at 2.89 eV at a charge of +1.", "With the Fermi level less than 0.24 eV below the conduction-band bottom its energy is below zero, so it would form until it had pushed the Fermi level back.", "Only the nearest neighbours are listed, so longer bonds may be left out. HSE06 often makes so wide a gap too narrow, by a few tenths of an eV or, in the widest, by over 2 eV, so levels may lie further from one edge or both than is given, and one just inside the true gap may be missed. The edges' error also passes into the formation energies of charged states, and of those with a shallow or localised carrier."]}, "run_times": {"this_property": ["Our DFT code, r²SCAN single point (22 atoms, 32 k-points): 6 s on 4 vCPUs (Intel Xeon Platinum 8375C).", "Our DFT code, HSE06 single point with band energies (22 atoms, 32 k-points, bands at 1 k-point): 28 s on 16 vCPUs (AMD EPYC).", "Our DFT code, r²SCAN single point with band energies (22 atoms, 64 k-points, bands at 4 k-points): 2 s on one H100 GPU.", "Our DFT code, r²SCAN DFPT Γ-point phonons, permittivity and Born charges with their ground state (22 atoms, 49 k-points, further k-points of its own for the field's response): 2.1 min on 4 vCPUs (AMD EPYC).", "pydefect, finite-size charge corrections, 13 runs: 2 to 4 s each on 4 vCPUs, summing to 32 s.", "Its runs, timed or not, include those on the perfect crystal, and any on an element, but not those behind its hull of competing phases."]}}